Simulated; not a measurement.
{"formula": "CsOsF8", "space_group": "P4/nmm", "property": "relaxed structure and formation energy", "method": {"name": "r²SCAN", "program": "dft", "known_error": "On oxides and halides in our tests, it missed measured formation enthalpies by 0.07 eV per atom and volumes by 1% on average. Its competing phases and elements may have used any of our builds. Put on one zero, their energies agreed within 0.13 meV per atom in nine of ten, but about one magnetic run in fifty ended in another state."}, "notes": ["A learned potential took the relaxation's first steps, and DFT finished it. No distortion of lower symmetry was looked for, except any that an order of spins or orbitals brings, so the crystal may be unstable against one.", "The values with spin–orbit coupling rest on a further run, with no atom moved and the spins started along c. All the others leave it out.", "The hull is built from a list of measured and predicted phases of these elements, in the same method. Most of those were relaxed by a learned potential and then loosely by DFT, which in a few left the potential's cell as it was.", "In our tests the cohesive energies of 22 transition metals missed by 0.4 eV per atom on average, and a compound carries its elements' errors in proportion.", "A label such as F1 counts that element's sites, in the structure's order.", "The formation energy is relative to bcc Cs, hcp Os and F₂ molecules.", "Our list of phases has no other structure of this formula, so none was compared.", "Its gap is called direct or indirect in the zone of the magnetic cell, which is twice as large as the crystal's primitive cell and folds its bands.", "The magnetic orders were compared without spin–orbit coupling, which is strong on Os, and can change which is lowest.", "r²SCAN can choose the wrong magnetic order, or give one to a crystal that really has none."], "caution": "Some of these results are doubtful; see the notes after them.", "values": {"formation_energy_eV_per_atom": -2.104, "energy_above_hull_meV_per_atom": 0, "cohesive_energy_eV_per_atom": 3.69, "band_gap_eV": 1.42, "gap_is_direct": true, "least_direct_gap_eV": 1.42, "density_g_per_cm3": 5.01, "volume_Å3_per_atom": 15.74, "magnetic_order": "antiferromagnetic", "kind_of_order_is_decided_in_this_method": true, "net_moment_μB_per_formula_unit": 0.0, "formation_energy_with_spin_orbit_eV_per_atom": -2.102, "band_gap_with_spin_orbit_eV": 1.37, "dimensions_of_bonding": 3, "is_polar": false, "nearest_neighbours_Å": {"Os–F": 1.9, "Cs–F": 3.16}, "neighbours": {"Cs": "12 F at 3.16 Å [4 more F at 3.76 Å]", "Os": "8 F (4 at 1.90 and 4 at 1.91 Å) [OsF₈ square antiprism]", "F1": "1 Os at 1.90 Å and 1 Cs at 3.16 Å", "F2": "1 Os at 1.91 Å and 2 Cs at 3.16 Å"}, "lowest_mixture_of_other_formulas": [{"formula": "OsF7", "space_group": "P-1", "share_of_atoms": 0.4, "formation_energy_eV_per_atom": -1.717, "structure_is_by_analogy": true}, {"formula": "CsOsF6", "space_group": "R-3", "share_of_atoms": 0.4, "formation_energy_eV_per_atom": -2.431, "structure_is_by_analogy": true}, {"formula": "CsF3", "space_group": "R-3m", "share_of_atoms": 0.2, "formation_energy_eV_per_atom": -1.58, "structure_is_from": "our own calculations"}], "energy_above_that_mixture_meV_per_atom": -128}, "structure": {"origin_choice": 2, "cell": {"a": 7.862, "c": 5.094}, "sites": [["Cs", "2a", 0.75, 0.25, 0], ["Os", "2c", 0.25, 0.25, 0.3839], ["F", "8i", 0.25, 0.0449, 0.5799], ["F", "8j", 0.1054, 0.1054, 0.1823]], "relaxed_in": "r²SCAN", "before_relaxation": {"source": "a guess, made by putting other elements into another crystal's structure, and relaxing or resizing it with learned potentials", "space_group": "P4/nmm", "origin_choice": 2, "cell": {"a": 7.802, "c": 5.196}, "sites": [["Cs", "2a", 0.75, 0.25, 0], ["Os", "2c", 0.25, 0.25, 0.3844], ["F", "8i", 0.25, 0.0438, 0.5777], ["F", "8j", 0.1045, 0.1045, 0.185]]}}, "notes_on_the_results": {"notes": ["The relaxed crystal is itself among the listed phases, one built by analogy with a form of CsReF₈.", "Without a U, the gap in r²SCAN of a compound with moments on an open d shell can be several times too narrow."]}, "run_times": {"relaxation_and_ground_state": ["The learned potential PET-MAD, first guess at the structure, which DFT may not use (20 atoms): 11 s on 4 vCPUs (AMD EPYC).", "r²SCAN single point, 7 runs: from 8 s (20 atoms, 45 k-points, light settings) to 28 s (40 atoms, 16 k-points, spin-polarised, light settings) on 4 vCPUs (Intel Xeon), summing to 2.2 min.", "r²SCAN single point, 4 runs (spin-polarised): from 10 s (20 atoms, 128 k-points) to 27 s (40 atoms, 64 k-points) on 16 vCPUs (Intel Xeon), summing to 61 s.", "r²SCAN relaxation (20 atoms, 45 k-points, spin-polarised, 4 steps): 15 s on 16 vCPUs (Intel Xeon).", "r²SCAN single point with band energies, 3 runs (40 atoms, spin-polarised): from 33 s (18 k-points, bands at 11 k-points) to 67 s (64 k-points, bands at 19 k-points) on 16 vCPUs (Intel Xeon), summing to 2.3 min.", "r²SCAN+SOC single point with band energies (40 atoms, 18 k-points, bands at 11 k-points): 89 s on 16 vCPUs (Intel Xeon).", "Together these used 90 vCPU-minutes."]}}